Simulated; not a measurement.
{"formula": "LiUO2(PO4)", "space_group": "P-1", "property": "band gap", "method": {"name": "HSE06, without phonons or spin–orbit coupling, but for the values that name the coupling", "program": "dft", "known_error": ""}, "notes": ["The change that spin–orbit coupling makes to the gap is from HSE06 made self-consistent with it.", "Coordinates of k are in the reciprocal axes of the conventional cell.", "The remaining notes are on the crystal's structure and ground state.", "A crystal with this formula and space group has been made, but this one began from another, predicted structure, and needn't have the same arrangement of atoms."], "structure": {"cell": {"a": 5.331, "b": 5.445, "c": 9.39, "alpha": 78.51, "beta": 86.09, "gamma": 83.22}, "sites": [["Li", "2i", 0.002, 0.6242, 0.7443], ["U", "1a", 0, 0, 0], ["U", "1h", 0.5, 0.5, 0.5], ["P", "2i", 0.4852, 0.1133, 0.2371], ["O", "2i", -0.0118, 0.2955, 0.8733], ["O", "2i", 0.1885, 0.6206, 0.5576], ["O", "2i", 0.2581, 0.8087, 0.8319], ["O", "2i", 0.3016, 0.1255, 0.1153], ["O", "2i", 0.3578, 0.3003, 0.3307], ["O", "2i", 0.4766, 0.1528, 0.6725]], "relaxed_in": "r²SCAN", "starting_structure": "a guess, made by putting other elements into another crystal's structure, and relaxing or resizing it with learned potentials"}, "values": {"band_gap_eV": 4.23, "gap_type": "indirect", "valence_top_at": "zone-boundary point k = (0.5, 0.5, 0)", "conduction_bottom_at": "zone-boundary point k = (0, 0.5, 0.5)", "least_direct_gap_eV": 4.27, "least_direct_gap_at": "zone-boundary point k = (0.5, 0.5, 0)", "band_gap_with_spin_orbit_eV": 4.02, "gap_type_with_spin_orbit": "indirect, but nearly direct", "least_direct_gap_with_spin_orbit_eV": 4.04}, "ground_state": {"method": "r²SCAN", "program": "dft", "energy_above_hull_meV_per_atom": 0, "band_gap_eV": 2.38, "band_gap_with_spin_orbit_eV": 2.18, "magnetic_order": "none"}, "notes_on_the_results": {"notes": ["A uranyl group also absorbs light from about 2.5 eV (Skrodzki et al., 2018, Sci. Rep. 8, 11629), by an excitation within the group, which a band gap leaves out."]}, "run_times": {"this_property": ["HSE06 single point with band energies, 2 runs (18 atoms): 60 s (18 k-points, bands at 2 k-points) and 3.7 min (40 k-points, bands at 4 k-points) on 16 vCPUs (Intel Xeon).", "HSE06+SOC single point with band energies (18 atoms, 18 k-points, bands at 2 k-points): 12 min on 16 vCPUs (Intel Xeon).", "Together these used 4.5 vCPU-hours."]}}